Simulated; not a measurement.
{"layers_of": "CO", "formula": "CO", "series": "Only the coverage changes.", "face": "Rh(100)", "about": "Part of a network of reactions for the thermal atomic layer deposition of Rh on itself. The slab was cut from the crystal at rev-vdW-DF2's lattice (a = 3.811 Å), and is 7.6 Å thick, with its lowest 60% of atoms held. In rev-vdW-DF2 its surface energy is 14% above that of the lowest face that was tried, (111). In rev-vdW-DF2's tests of this slab with Cl, CO and an adatom, a finer k-mesh than the energies' moved an energy of adsorption by up to 0.01 eV (0.6%), a wider cell (where the site was the same) by 0.007 eV (0.4%), and more held layers by 0.02 eV (1.1%), where the percentages are of those energies' mean size.", "method": "Plane-wave PAW DFT in our DFT code. rev-vdW-DF2 made the structures and vibrations, from starts that learned potentials proposed, and r²SCAN+rVV10, optB88-vdW and RPBE are single points on those structures. optB88-vdW is close kin to rev-vdW-DF2, so their agreement shows little. RPBE has no dispersion, so it binds large fragments too weakly, to the slab and to each other. A star marks what is adsorbed. Energies are electronic, with no zero-point energy unless they say so. PET-MAD ran with D3 dispersion. The slab is Rh80, with its lowest 48 atoms held, in a cell of 1.16 nm² by 25 Å, with a dipole correction. Its k-mesh is 2×2 shifted for structures and 3×3 for energies, which are extrapolated from a Gaussian smearing of 0.2 eV. Each energy had a search for lower electronic states. rev-vdW-DF2's also tested for a magnet, and the other methods have spin only where it found one. Each layer is the lowest that was found with every copy whole and touching the slab, and with no atom of the slab over about 1.8 Å from its site. It has to repeat with the cell, so an order that doesn't fit is missed. Copies may not come within bonding distance, of about 1.25 single bonds, except by metal, Si or B atoms, or as bare P. Nothing here tests a layer against breaking up, or against a compound of the film.", "known_errors": ["Against 9 binding energies of H, O and small molecules on Ru, Rh and Ir, derived from measurements, the mean absolute error was 0.33 eV (29% of the mean size) in rev-vdW-DF2, 0.49 (43%) in r²SCAN+rVV10, 0.33 (29%) in optB88-vdW and 0.29 (25%) in RPBE. In rev-vdW-DF2, all of them were too strong. RPBE's error is mostly that of NH₃ and two alkanes, which it binds too weakly or not at all. In rev-vdW-DF2, 7 differences between them of over 0.2 eV (0.61 on average) were 25% off, and 100% had the right sign. So rev-vdW-DF2 missed our pass mark (0.2 eV and 25%, with differences under 50% off and 85% right in sign). Trends between faces are barely tested. No measured case had a halogen, a precursor or a large ligand, or was on Mo or a compound.", "Against the 7 densest layers seen in vacuum on Ru and Rh, the mean absolute error was 0.10 of a layer (17% of the mean size) in rev-vdW-DF2, 0.14 (23%) in r²SCAN+rVV10, 0.10 (17%) in optB88-vdW and 0.08 (14%) in RPBE. Ours end where one more molecule binds by under 30 kT, partly at assumed temperatures, and Cl's and Br's were 56% and 31% too dense in rev-vdW-DF2, though slow sticking may limit the measured ones. Against 2 measured falls of binding with coverage on Ru, the mean absolute error was 0.18 eV (41% of the mean size) in rev-vdW-DF2, 0.15 (34%) in r²SCAN+rVV10, 0.18 (40%) in optB88-vdW and 0.07 (16%) in RPBE. So rev-vdW-DF2 met our pass mark (20% in the layers, and 0.2 eV and 50% in the falls). No measured case was of a large ligand, or on Mo or a compound.", "For 42 random fragments and faces, a search twice as long from another seed differed by 0.010 eV a copy on average over 216 counts (4% of their mean change with coverage), and 0.24 at worst, where no atom of the slab had moved by over 0.8 Å. Where one had, it was 0.037 eV a copy on average over 69 counts (11% of their mean change with coverage), and 0.23 at worst.", "In 54 random cases with no spin in the narrower cells, VASP's r²SCAN+rVV10 gave the changes in a copy's mean energy with coverage within 0.011 eV of this program's on average (2.4% of their mean size), and 0.05 eV at worst."], "search": "At each count the learned potential PET-MAD began 64 to 96 relaxations, of ordered and random arrangements and of changes to the lowest. Another learned potential also ranked the lowest, with short anneals. DFT relaxed up to 5 of each count, and a lower one may exist.", "reaction": "CO(g) → CO*", "how_to_read": "A further copy's energy is the mean for those added since the row before. Structures have z from the clean slab's highest atom. Only the last listed copy vibrates, with everything else still, and it needn't be a typical one.", "clean_face_in_rev-vdW-DF2": {"sides_Å": [[10.78, 0.0], [0.0, 10.78]], "repeats_of_its_smallest_cell": 16, "work_function_eV": 5.37, "highest_atoms_Å": "Rh 1.35 1.35 -1.82; Rh 1.35 4.04 -1.82; Rh 1.35 6.74 -1.82; Rh 1.35 9.43 -1.82; Rh 4.04 1.35 -1.82; Rh 4.04 4.04 -1.82; Rh 4.04 6.74 -1.82; Rh 4.04 9.43 -1.82; Rh 6.74 1.35 -1.82; Rh 6.74 4.04 -1.82; Rh 6.74 6.74 -1.82; Rh 6.74 9.43 -1.82; Rh 9.43 1.35 -1.82; Rh 9.43 4.04 -1.82; Rh 9.43 6.74 -1.82; Rh 9.43 9.43 -1.82; Rh 0.00 0.00 0.00; Rh 0.00 2.70 0.00; Rh 0.00 5.39 0.00; Rh 0.00 8.09 0.00; Rh 2.70 0.00 0.00; Rh 2.70 2.70 0.00; Rh 2.70 5.39 0.00; Rh 2.70 8.09 0.00; Rh 5.39 0.00 0.00; Rh 5.39 2.70 0.00; Rh 5.39 5.39 0.00; Rh 5.39 8.09 0.00; Rh 8.09 0.00 0.00; Rh 8.09 2.69 0.00; Rh 8.08 5.39 0.00; Rh 8.09 8.09 0.00"}, "layers": [{"copies": 1, "per_nm²": 0.9, "each_further_copy_eV": {"rev-vdW-DF2": -2.12, "r²SCAN+rVV10": -2.33, "optB88-vdW": -2.06, "RPBE": -1.66, "range": "0.67 eV, 33% of their mean size (0.27 eV without RPBE)", "signs": "agree"}, "in_rev-vdW-DF2": {"copies_by_their_bonds": {"C to 2 Rh": 1}, "bonds_to_the_slab_Å": {"C–Rh": "2.02"}, "mean_bader_charge_e": -0.25, "work_function_eV": 5.63, "largest_move_of_a_slab_atom_Å": 0.07, "the_last_copy's_wavenumbers_cm-1": "39 170 290 351 351 1829", "structure_Å": "C 4.04 -0.01 1.58; O 4.04 -0.02 2.76"}}, {"copies": 4, "per_nm²": 3.4, "each_further_copy_eV": {"rev-vdW-DF2": -2.12, "r²SCAN+rVV10": -2.34, "optB88-vdW": -2.06, "RPBE": -1.63, "range": "0.71 eV, 35% of their mean size (0.28 eV without RPBE)", "signs": "agree"}, "mean_of_all_copies_eV": {"rev-vdW-DF2": -2.12, "r²SCAN+rVV10": -2.34, "optB88-vdW": -2.06, "RPBE": -1.64}, "in_rev-vdW-DF2": {"copies_by_their_bonds": {"C to 2 Rh": 4}, "bonds_to_the_slab_Å": {"C–Rh": "2.02"}, "to_the_nearest_other_copy_Å": "2.89", "mean_bader_charge_e": -0.22, "work_function_eV": 6.26, "largest_move_of_a_slab_atom_Å": 0.23, "the_last_copy's_wavenumbers_cm-1": "34 186 322 365 392 1855", "structure_Å": "C 6.84 5.41 1.65; O 6.98 5.43 2.81; C 3.94 5.37 1.65; O 3.80 5.35 2.81; C 6.84 10.75 1.65; O 6.98 10.74 2.81; C 3.94 0.02 1.65; O 3.80 0.04 2.81"}}, {"copies": 6, "per_nm²": 5.2, "each_further_copy_eV": {"rev-vdW-DF2": -2.11, "r²SCAN+rVV10": -2.32, "optB88-vdW": -2.06, "RPBE": -1.59, "range": "0.73 eV, 36% of their mean size (0.26 eV without RPBE)", "signs": "agree"}, "mean_of_all_copies_eV": {"rev-vdW-DF2": -2.12, "r²SCAN+rVV10": -2.33, "optB88-vdW": -2.06, "RPBE": -1.62}, "in_rev-vdW-DF2": {"copies_by_their_bonds": {"C to 2 Rh": 6}, "bonds_to_the_slab_Å": {"C–Rh": "2.02 to 2.03"}, "to_the_nearest_other_copy_Å": "2.87 to 2.89", "mean_bader_charge_e": -0.2, "work_function_eV": 6.55, "largest_move_of_a_slab_atom_Å": 0.24, "the_last_copy's_wavenumbers_cm-1": "34 186 317 364 389 1865", "structure_Å": "C 6.83 5.43 1.65; O 6.98 5.45 2.81; C 9.54 0.01 1.64; O 9.68 0.01 2.80; C 3.94 5.36 1.66; O 3.80 5.33 2.82; C 6.65 10.77 1.64; O 6.50 10.76 2.80; C -0.06 6.83 1.64; O -0.10 6.96 2.80; C 10.76 3.95 1.64; O 10.75 3.82 2.80"}}, {"copies": 8, "per_nm²": 6.9, "each_further_copy_eV": {"rev-vdW-DF2": -2.07, "r²SCAN+rVV10": -2.28, "optB88-vdW": -2.02, "RPBE": -1.5, "range": "0.78 eV, 40% of their mean size (0.26 eV without RPBE)", "signs": "agree"}, "mean_of_all_copies_eV": {"rev-vdW-DF2": -2.1, "r²SCAN+rVV10": -2.32, "optB88-vdW": -2.05, "RPBE": -1.59}, "in_rev-vdW-DF2": {"copies_by_their_bonds": {"C to 2 Rh": 8}, "bonds_to_the_slab_Å": {"C–Rh": "2.02 to 2.03"}, "to_the_nearest_other_copy_Å": "2.87", "mean_bader_charge_e": -0.19, "work_function_eV": 6.79, "largest_move_of_a_slab_atom_Å": 0.22, "the_last_copy's_wavenumbers_cm-1": "49 186 325 369 388 1868", "structure_Å": "C 5.34 1.26 1.64; O 5.31 1.10 2.80; C -0.05 1.26 1.64; O -0.08 1.10 2.80; C 8.04 9.52 1.64; O 8.00 9.68 2.80; C 5.45 4.13 1.64; O 5.48 4.29 2.80; C 0.05 4.13 1.64; O 0.08 4.29 2.80; C 8.14 6.65 1.64; O 8.17 6.49 2.80; C 2.65 9.52 1.64; O 2.62 9.68 2.80; C 2.75 6.65 1.64; O 2.78 6.49 2.80"}}, {"copies": 10, "per_nm²": 8.6, "each_further_copy_eV": {"rev-vdW-DF2": -1.88, "r²SCAN+rVV10": -2.08, "optB88-vdW": -1.8, "RPBE": -1.15, "range": "0.93 eV, 54% of their mean size (0.28 eV without RPBE)", "signs": "agree"}, "mean_of_all_copies_eV": {"rev-vdW-DF2": -2.06, "r²SCAN+rVV10": -2.27, "optB88-vdW": -2.0, "RPBE": -1.5}, "in_rev-vdW-DF2": {"copies_by_their_bonds": {"C to 2 Rh": 10}, "bonds_to_the_slab_Å": {"C–Rh": "2.00 to 2.04"}, "to_the_nearest_other_copy_Å": "2.80 to 3.11", "mean_bader_charge_e": -0.19, "work_function_eV": 6.97, "largest_move_of_a_slab_atom_Å": 0.21, "the_last_copy's_wavenumbers_cm-1": "92 175 282 348 384 1868", "structure_Å": "C 6.81 5.83 1.59; O 6.92 6.08 2.72; C 9.43 0.39 1.63; O 9.41 0.65 2.76; C 3.97 4.95 1.59; O 3.87 4.70 2.72; C 1.35 10.39 1.62; O 1.37 10.13 2.76; C 6.74 10.23 1.58; O 6.73 9.91 2.70; C 4.04 0.55 1.58; O 4.05 0.87 2.70; C 0.02 6.83 1.64; O 0.03 6.96 2.80; C 10.75 3.95 1.64; O 10.73 3.82 2.80; C 6.77 2.71 1.56; O 6.75 2.71 2.73; C 4.01 8.07 1.56; O 4.03 8.07 2.73"}}, {"copies": 12, "per_nm²": 10.3, "each_further_copy_eV": {"rev-vdW-DF2": -1.88, "r²SCAN+rVV10": -2.09, "optB88-vdW": -1.83, "RPBE": -1.12, "range": "0.97 eV, 56% of their mean size (0.26 eV without RPBE)", "signs": "agree"}, "mean_of_all_copies_eV": {"rev-vdW-DF2": -2.03, "r²SCAN+rVV10": -2.24, "optB88-vdW": -1.97, "RPBE": -1.44}, "in_rev-vdW-DF2": {"copies_by_their_bonds": {"C to 2 Rh": 12}, "bonds_to_the_slab_Å": {"C–Rh": "2.03 to 2.04"}, "to_the_nearest_other_copy_Å": "2.84 to 2.86", "mean_bader_charge_e": -0.17, "work_function_eV": 7.12, "largest_move_of_a_slab_atom_Å": 0.18, "the_last_copy's_wavenumbers_cm-1": "89 197 322 369 382 1877", "structure_Å": "C 2.59 4.12 1.61; O 2.51 4.25 2.77; C 7.98 6.66 1.61; O 7.90 6.53 2.77; C 3.20 1.35 1.62; O 3.51 1.33 2.74; C 5.68 3.99 1.58; O 5.83 3.89 2.74; C 0.10 12.05 1.62; O 0.18 11.92 2.77; C 5.49 -1.27 1.62; O 5.57 -1.14 2.77; C 8.59 9.43 1.62; O 8.90 9.45 2.74; C 4.88 6.74 1.61; O 4.57 6.73 2.74; C 11.07 6.79 1.58; O 11.22 6.89 2.74; C 10.27 4.04 1.61; O 9.96 4.05 2.74; C 2.40 9.38 1.58; O 2.25 9.28 2.74; C 7.79 1.40 1.58; O 7.64 1.50 2.74"}}, {"copies": 14, "per_nm²": 12.0, "each_further_copy_eV": {"rev-vdW-DF2": -1.16, "r²SCAN+rVV10": -1.38, "optB88-vdW": -1.09, "RPBE": -0.26, "range": "1.12 eV, 115% of their mean size (0.29 eV without RPBE)", "signs": "agree"}, "mean_of_all_copies_eV": {"rev-vdW-DF2": -1.91, "r²SCAN+rVV10": -2.12, "optB88-vdW": -1.85, "RPBE": -1.27}, "in_rev-vdW-DF2": {"copies_by_their_bonds": {"C to 2 Rh": 13, "C to 1 Rh": 1}, "bonds_to_the_slab_Å": {"C–Rh": "1.86 to 2.06"}, "to_the_nearest_other_copy_Å": "2.68 to 2.89", "mean_bader_charge_e": -0.16, "work_function_eV": 7.18, "largest_move_of_a_slab_atom_Å": 0.22, "the_last_copy_is_bonded": "C to 2 Rh", "the_last_copy's_wavenumbers_cm-1": "146 254 365 414 441 1895", "structure_Å": "C 10.57 1.28 1.64; O 10.45 1.24 2.80; C 8.10 2.78 1.94; O 8.10 2.82 3.09; C 2.71 4.05 1.69; O 2.72 4.05 2.85; C 8.08 6.61 1.62; O 8.07 6.43 2.78; C 2.69 6.84 1.59; O 2.68 6.99 2.75; C 2.70 1.27 1.60; O 2.71 1.12 2.75; C 5.53 4.07 1.66; O 5.60 4.07 2.82; C 0.57 9.45 1.54; O 0.91 9.46 2.66; C 5.62 1.28 1.64; O 5.75 1.24 2.79; C 8.09 9.49 1.63; O 8.09 9.64 2.79; C 5.40 6.78 1.65; O 5.40 6.81 2.81; C 4.82 9.45 1.55; O 4.49 9.46 2.67; C -0.03 6.78 1.65; O -0.04 6.82 2.81; C -0.12 4.07 1.66; O -0.16 4.07 2.83"}}, {"copies": 16, "per_nm²": 13.8, "each_further_copy_eV": {"rev-vdW-DF2": -1.05, "r²SCAN+rVV10": -1.25, "optB88-vdW": -0.92, "RPBE": 0.02, "range": "1.27 eV, 157% of their mean size (0.33 eV without RPBE)", "signs": "too near zero to tell"}, "mean_of_all_copies_eV": {"rev-vdW-DF2": -1.8, "r²SCAN+rVV10": -2.01, "optB88-vdW": -1.73, "RPBE": -1.11}, "in_rev-vdW-DF2": {"copies_by_their_bonds": {"C to 2 Rh": 16}, "bonds_to_the_slab_Å": {"C–Rh": "2.03"}, "to_the_nearest_other_copy_Å": "2.69 to 2.70", "mean_bader_charge_e": -0.15, "work_function_eV": 7.34, "largest_move_of_a_slab_atom_Å": 0.12, "the_last_copy's_wavenumbers_cm-1": "221 233 360 422 441 1902", "structure_Å": "C 10.52 1.35 1.62; O 10.36 1.35 2.77; C 8.35 4.04 1.62; O 8.51 4.04 2.77; C 2.96 4.04 1.62; O 3.12 4.04 2.77; C 7.83 6.74 1.62; O 7.67 6.74 2.77; C 2.44 6.74 1.62; O 2.28 6.74 2.77; C 2.44 1.35 1.62; O 2.27 1.35 2.77; C 5.65 4.04 1.62; O 5.82 4.04 2.77; C 0.26 9.43 1.62; O 0.43 9.43 2.77; C 5.13 1.35 1.62; O 4.97 1.35 2.77; C 8.35 9.43 1.62; O 8.51 9.43 2.77; C 5.13 6.74 1.62; O 4.97 6.74 2.77; C 5.65 9.43 1.62; O 5.82 9.43 2.77; C 10.52 6.74 1.62; O 10.36 6.74 2.77; C 11.04 4.04 1.62; O 11.21 4.04 2.77; C 2.96 9.43 1.62; O 3.12 9.43 2.77; C 7.83 1.35 1.62; O 7.66 1.35 2.77"}}, {"copies": 17, "per_nm²": 14.6, "each_further_copy_eV": {"rev-vdW-DF2": 2.14, "r²SCAN+rVV10": 1.92, "optB88-vdW": 2.06, "RPBE": 2.73, "range": "0.81 eV, 37% of their mean size (0.22 eV without RPBE)", "signs": "agree"}, "mean_of_all_copies_eV": {"rev-vdW-DF2": -1.57, "r²SCAN+rVV10": -1.78, "optB88-vdW": -1.51, "RPBE": -0.88}, "in_rev-vdW-DF2": {"copies_by_their_bonds": {"C to 2 Rh": 10, "C to 1 Rh": 7}, "bonds_to_the_slab_Å": {"C–Rh": "1.85 to 2.07"}, "to_the_nearest_other_copy_Å": "2.37 to 2.77", "mean_bader_charge_e": -0.13, "work_function_eV": 7.0, "largest_move_of_a_slab_atom_Å": 0.29, "the_last_copy_is_bonded": "C to 2 Rh", "the_last_copy's_wavenumbers_cm-1": "214 373 400 471 568 1911", "structure_Å": "C 0.05 9.40 1.64; O 0.07 9.41 2.81; C 8.09 10.66 1.93; O 8.09 10.64 3.08; C 8.09 2.69 1.94; O 8.09 2.69 3.08; C 10.43 4.20 1.67; O 10.30 4.21 2.83; C 2.69 0.07 1.93; O 2.69 0.12 3.08; C 5.75 1.19 1.67; O 5.88 1.18 2.83; C 3.88 2.70 1.70; O 3.89 2.70 2.86; C 8.09 5.51 1.93; O 8.09 5.53 3.08; C 2.68 8.08 1.94; O 2.67 8.08 3.08; C 2.68 5.32 1.93; O 2.68 5.27 3.08; C 8.04 8.08 1.95; O 8.02 8.08 3.09; C 5.75 4.20 1.67; O 5.89 4.21 2.83; C 0.05 6.77 1.64; O 0.07 6.77 2.81; C 5.32 9.41 1.64; O 5.27 9.41 2.81; C 5.31 6.76 1.64; O 5.27 6.76 2.81; C 10.43 1.19 1.67; O 10.29 1.18 2.83; C 1.51 2.69 1.70; O 1.51 2.69 2.86"}}, {"copies": 18, "per_nm²": 15.5, "each_further_copy_eV": {"rev-vdW-DF2": 0.89, "r²SCAN+rVV10": 0.76, "optB88-vdW": 1.09, "RPBE": 2.11, "range": "1.35 eV, 111% of their mean size (0.33 eV without RPBE)", "signs": "agree"}, "mean_of_all_copies_eV": {"rev-vdW-DF2": -1.43, "r²SCAN+rVV10": -1.64, "optB88-vdW": -1.36, "RPBE": -0.72}, "in_rev-vdW-DF2": {"copies_by_their_bonds": {"C to 2 Rh": 12, "C to 1 Rh": 6}, "bonds_to_the_slab_Å": {"C–Rh": "1.86 to 2.07"}, "to_the_nearest_other_copy_Å": "2.41 to 2.59", "mean_bader_charge_e": -0.13, "work_function_eV": 7.06, "largest_move_of_a_slab_atom_Å": 0.28, "the_last_copy_is_bonded": "C to 2 Rh", "the_last_copy's_wavenumbers_cm-1": "235 363 385 481 561 1911", "structure_Å": "C 0.32 9.53 1.68; O 0.44 9.53 2.84; C 8.24 10.56 1.90; O 8.30 10.47 3.04; C 8.09 2.70 1.94; O 8.09 2.70 3.09; C 10.28 4.22 1.61; O 10.12 4.28 2.76; C 2.54 0.21 1.90; O 2.48 0.30 3.04; C 9.29 7.94 1.70; O 9.30 7.86 2.86; C 5.90 1.17 1.61; O 6.06 1.11 2.76; C 3.90 2.55 1.70; O 3.91 2.47 2.86; C 7.93 5.60 1.90; O 7.87 5.69 3.04; C 2.70 8.09 1.94; O 2.70 8.09 3.09; C 2.85 5.17 1.90; O 2.91 5.08 3.04; C 6.88 8.22 1.70; O 6.87 8.29 2.86; C 5.71 4.14 1.68; O 5.83 4.14 2.84; C 0.51 6.56 1.61; O 0.67 6.50 2.76; C 4.89 9.61 1.61; O 4.73 9.67 2.76; C 5.06 6.64 1.68; O 4.95 6.64 2.84; C 10.45 1.25 1.68; O 10.34 1.25 2.84; C 1.49 2.83 1.70; O 1.48 2.90 2.86"}}], "denser_layers": "The search stopped once further copies bound over 3.5 eV more weakly than a lone one on PET-MAD. Beyond 16 in the cell further copies are unbound against CO(g) in every method, so those rows are forced packings. A real layer may saturate well before that.", "unevenness": "In rev-vdW-DF2 these counts lie above patches of a thinner and a denser layer: 17 (0.63 eV a cell). Either the copies gather into islands, or the cell or the search missed a lower arrangement.", "whether_the_methods_agree_on_further_copies": {"margin_eV": 0.05, "on_each_member's_sign": {"agree": 9, "disagree": 0, "too_close_to_tell": 1}, "on_each_pair's_order": {"agree": 38, "disagree": 0, "too_close_to_tell": 7}}, "run_times": ["a search for a fragment's layers with the learned potential PET-MAD (116 atoms): 3,175 s on 16 vCPUs (Intel Xeon).", "anneals by molecular dynamics, and relaxations with a learned potential, and not DFT, 10 runs (82 to 116 atoms): 87 to 153 s each on one shared H100.", "relaxations with a learned potential, and not DFT, 10 runs (82 to 116 atoms): 1 to 2 s each on one shared H100.", "rev-vdW-DF2 relaxation of a slab in our DFT code, 42 runs (80 to 116 atoms): 53 to 1,112 s each on 16 vCPUs (AMD EPYC, Intel Xeon).", "rev-vdW-DF2 single point on a slab in our DFT code, with a search for lower electronic states, 12 runs (80 to 116 atoms): 36 to 1,250 s each on 16 vCPUs (AMD EPYC, Intel Xeon).", "r²SCAN+rVV10 single point on a slab in our DFT code, with a search for lower electronic states, 11 runs (80 to 116 atoms): 157 to 806 s each on 16 vCPUs (AMD EPYC, Intel Xeon).", "optB88-vdW single point on a slab in our DFT code, with a search for lower electronic states, 11 runs (80 to 116 atoms): 64 to 363 s each on 16 vCPUs (AMD EPYC, Intel Xeon).", "RPBE single point on a slab in our DFT code, with a search for lower electronic states, 11 runs (80 to 116 atoms): 56 to 153 s each on 16 vCPUs (AMD EPYC, Intel Xeon).", "rev-vdW-DF2 force constants of an adsorbate by finite differences in our DFT code, 10 runs (82 to 116 atoms): 255 to 1,101 s each on 16 vCPUs (AMD EPYC, Intel Xeon)."]}